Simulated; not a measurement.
{"formula": "SrLa2Sn2", "space_group": "P4/mbm", "property": "Mössbauer parameters", "of": {"nucleus": "119Sn"}, "method": {"name": "r²SCAN", "program": "dft", "known_error": "In our tests its isomer shifts missed 27 measured ones by 0.12 mm/s on average, and its splittings were typically a quarter off, and too large for tin(II)."}, "notes": ["The parameters are for atoms at rest. Velocities are for the γ ray of 23.87 keV. The splitting has the sign of eQVzz, for the excited level's tabulated quadrupole moment Q of −132 mb (Stone, IAEA, INDC(NDS)-0833, 2021).", "The isomer shift is against CaSnO₃ or SnO₂, from the density at the nucleus by a straight line that is fitted to the measured shifts of 27 sites. How well it ranks similar crystals hasn't been tested.", "Spin–orbit coupling is left out, which can move the gradients at and beside Sn. In our tests it moved some heavy elements' by next to nothing, and Bi's in Bi₂Se₃ by over half.", "Where the asymmetry is near 1, the signs and Vzz's axis say little."], "values": {"sites": {"Sn": {"isomer_shift_mm_per_s": 1.94, "quadrupole_splitting_mm_per_s": -0.88, "Vzz_1e21_V_per_m2": 9.48, "asymmetry": 0.87, "Vzz_axis": "along c"}}}, "structure": {"cell": {"a": 9.061, "c": 4.215}, "sites": [["Sr", "2a", 0, 0, 0], ["La", "4h", 0.1327, 0.6327, 0.5], ["Sn", "4g", 0.333, 0.833, 0]], "relaxed_in": "r²SCAN", "starting_structure": "a calculated one from the Alexandria database"}, "ground_state": {"method": "r²SCAN", "program": "dft", "energy_above_hull_meV_per_atom": 105, "magnetic_order": "none"}, "notes_on_the_results": {"notes": ["By Löwdin's projections, Sn's valence shell holds 1.38 s and 3.14 p electrons, of which the p orbital along the axis of Vzz holds 0.95 electrons, and the two across it 1.09 each on average. These counts move charge from anions to cations, so they compare only between sites with like neighbours, and to about 0.03 electron. In our tests an imbalance of under 0.2 electron followed the gradient poorly. In a few test crystals an s electron was worth about +3.6 mm/s of shift, and a p electron −0.4."]}, "run_times": {"this_property": ["r²SCAN single point with electric field gradients, 2 runs (10 atoms): 14 s (550 k-points) and 27 s (1,176 k-points) on 16 vCPUs (Intel Xeon).", "r²SCAN single point (10 atoms, 252 k-points): 53 s on 4 vCPUs (Intel Xeon).", "Together these used 14 vCPU-minutes."]}}